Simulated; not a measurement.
{"material": "amorphous Ta₅₄Hf₄₆ oxide", "family": "optical oxide films and glasses", "design": {"base": "Ta", "second": "Hf", "second_percent": 46, "third": null, "third_percent": 0, "fourth": null, "fourth_percent": 0}, "nominal_atomic_percent": {"Hf": 14.07, "O": 69.42, "Ta": 16.51}, "method": "One cell of this glass, which learned potentials quenched from the melt and DFT then relaxed. One cell's values scatter about the glass's. Springs kept the hot anions from pairing. So fast a quench leaves more disorder than a real glass has, and the composition may really crystallise or unmix. VASP then calculated the cells in r²SCAN+rVV10 at one k-point, without spin. A cell counts as relaxed if no force is over 0.15 eV/Å. A learned potential proposes how the ions follow a strain or a field, and directions in which it slides are pinned. That can leave one cell's modulus a fifth too high. The moduli are Voigt's averages, an upper bound. Neighbours are counted within 1.32 times the cation's usual distance to its three nearest anions, and their means are over the cations. The mean bond length averages each kind of bond's median. The formation energy is from the elements' crystals and molecules, whose runs had their own cutoff and k-meshes, with no correction. The electrons' responses are plain r²SCAN's. The spectrum is of independent electrons on a finer mesh, with the empty bands raised by HSE06's shift. Tauc's line is fitted where α is 30,000 to 200,000 per cm, and no gap is given where it ends well below the cells' lowest transitions. The index is at 633 nm, from ε∞ in a finite field, with that spectrum's dispersion.", "check_against_measurements": {"summary": "Against measurements on dense films and bulk glasses of oxides and oxynitrides, this method's mean error, and its root-mean-square error in a change, were: density 1% low and 5% (45 cases); Young's modulus 18% low and 21% (29 cases); index 1% high and 3% (34 cases); dielectric constant κ 3% low and 37% (76 cases); Tauc gap 13% low and 23% (31 cases, and 1 with no value). Over amorphous materials of all sorts, they were 1% high and 2% for 50 bond lengths, and 1% high and 13% for 53 coordination numbers. No formation energy or thermal conductivity was compared.", "properties": {"density": {"bar": "met", "least_change_taken_as_resolved": "12%"}, "Young's modulus": {"bar": "missed, with an error in a change of 21% (23% among films), against a bar of 11% and 64% for predicting no change", "least_change_taken_as_resolved": "26%"}, "refractive index": {"bar": "missed, with an error in a change of 4.1% among films, against a bar of 3.5% and 19% for predicting no change", "least_change_taken_as_resolved": "7%"}, "dielectric constant κ": {"bar": "missed, with an error in a change of 37% (45% among films), against a bar of 15% and 90% for predicting no change", "least_change_taken_as_resolved": "57%"}, "Tauc gap": {"bar": "missed, with an error in a change of 23%, against a bar of 9% and 39% for predicting no change", "least_change_taken_as_resolved": "26%"}, "mean bond length": {"bar": "missed, with an error in a change of 2.7% among films, against a bar of 2% and 22% for predicting no change", "least_change_taken_as_resolved": "4%"}, "mean coordination number": {"bar": "missed, with an error in a change of 13% (15% among films), against a bar of 10% and 69% for predicting no change", "least_change_taken_as_resolved": "17%"}}}, "atoms_in_the_cell": {"Hf": 14, "O": 68, "Ta": 16}, "density_g_per_cm3": 8.278, "youngs_modulus_gpa": 117.674, "mean_coordination": 5.967, "mean_bond_length_angstrom": 2.033, "formation_energy_ev_per_atom": -3.323, "static_dielectric_constant": 19.114, "refractive_index": 2.089, "tauc_gap_ev": 4.934, "bulk_modulus_gpa": 100.179, "shear_modulus_gpa": 45.113, "electronic_dielectric_constant": 4.208, "hse06_gap_between_levels_at_gamma_ev": 4.782, "failures": [], "structure_from_the_learned_potential": {"cubic_cell_side_angstrom": 10.974, "positions_angstrom": {"Hf": [[4.985, 6.921, 7.022], [5.869, 7.014, 3.41], [3.704, 10.293, 3.966], [10.554, 5.311, 0.917], [10.471, 3.46, 9.247], [5.622, 1.519, 10.628], [10.726, 9.211, 8.8], [4.333, 4.251, 8.92], [10.946, 9.491, 3.55], [4.912, 9.444, 0.563], [7.31, 8.634, 9.028], [6.628, 9.919, 5.381], [1.812, 4.965, 6.691], [0.535, 1.695, 1.317]], "O": [[4.727, 7.61, 1.801], [3.369, 5.45, 2.368], [0.893, 7.762, 7.936], [8.948, 5.936, 5.89], [9.35, 4.851, 10.232], [7.514, 2.146, 0.396], [5.196, 6.31, 5.216], [5.655, 0.18, 1.111], [8.476, 9.789, 6.355], [7.538, 6.792, 9.536], [9.93, 2.193, 6.629], [7.807, 0.82, 5.478], [10.474, 8.208, 5.196], [10.896, 2.436, 3.095], [3.458, 10.085, 2.03], [9.684, 0.021, 8.473], [9.926, 0.868, 0.547], [0.342, 3.431, 0.181], [7.528, 8.128, 4.625], [9.012, 4.302, 1.932], [10.391, 0.106, 4.657], [5.87, 5.457, 8.152], [9.196, 8.082, 7.999], [2.484, 3.734, 5.143], [5.138, 8.521, 8.917], [4.699, 2.891, 4.236], [3.053, 8.415, 0.096], [8.573, 4.302, 7.946], [1.931, 0.643, 0.169], [9.76, 7.12, 0.684], [5.093, 2.955, 1.194], [0.056, 4.312, 5.279], [0.467, 9.306, 10.651], [7.085, 2.382, 3.057], [2.154, 10.197, 8.764], [0.542, 5.202, 2.72], [0.917, 1.982, 8.896], [0.264, 10.03, 6.878], [6.735, 8.734, 0.135], [5.491, 2.402, 6.463], [3.011, 3.382, 7.526], [5.954, 4.9, 2.782], [2.96, 0.934, 4.945], [3.373, 5.813, 7.724], [7.874, 3.513, 5.295], [0.879, 10.874, 2.325], [6.929, 0.198, 9.565], [2.449, 2.966, 2.495], [8.95, 2.246, 9.229], [4.011, 5.468, 10.503], [4.326, 10.812, 9.909], [5.082, 8.865, 4.318], [9.277, 9.406, 2.4], [6.1, 3.345, 9.371], [1.938, 9.398, 4.611], [8.903, 9.447, 10.24], [6.838, 7.934, 7.041], [3.359, 8.553, 6.856], [0.211, 4.602, 7.781], [6.879, 4.91, 0.26], [7.471, 7.264, 2.225], [1.438, 6.105, 0.37], [1.095, 8.349, 2.214], [5.568, 0.379, 4.362], [3.498, 0.885, 7.546], [5.492, 10.31, 6.943], [1.732, 6.633, 5.579], [3.766, 2.412, 9.888]], "Ta": [[4.278, 3.776, 2.609], [4.06, 9.92, 8.106], [8.469, 8.338, 1.106], [8.702, 0.645, 10.08], [8.745, 7.758, 6.079], [1.429, 8.339, 6.238], [1.696, 9.6, 0.997], [6.592, 2.108, 4.822], [7.341, 3.646, 1.62], [2.445, 1.096, 9.313], [1.038, 3.759, 3.687], [9.351, 4.052, 6.257], [3.18, 6.526, 0.779], [7.428, 4.929, 9.433], [3.667, 2.274, 6.024], [9.744, 0.305, 6.363]]}}, "structure_relaxed_by_dft": {"cubic_cell_side_angstrom": 10.915, "positions_angstrom": {"Hf": [[4.956, 6.87, 7.002], [5.854, 6.982, 3.424], [3.65, 10.274, 3.958], [10.516, 5.279, 0.915], [10.367, 3.417, 9.186], [5.598, 1.49, 10.565], [10.694, 9.148, 8.713], [4.331, 4.178, 8.812], [10.862, 9.482, 3.508], [4.879, 9.391, 0.599], [7.248, 8.66, 8.959], [6.56, 9.846, 5.424], [1.776, 4.945, 6.655], [0.641, 1.748, 1.326]], "O": [[4.717, 7.558, 1.79], [3.335, 5.421, 2.369], [0.879, 7.66, 7.844], [8.976, 5.904, 5.797], [9.269, 4.806, 10.212], [7.504, 2.071, 0.422], [5.186, 6.241, 5.198], [5.612, 0.19, 1.151], [8.502, 9.711, 6.131], [7.49, 6.81, 9.518], [9.916, 2.213, 6.616], [7.717, 0.866, 5.64], [10.456, 8.143, 5.122], [10.846, 2.487, 3.069], [3.432, 10.021, 2.034], [9.588, 10.901, 8.385], [9.968, 0.914, 0.502], [0.371, 3.449, 0.153], [7.446, 8.027, 4.563], [8.981, 4.258, 1.951], [10.358, 0.179, 4.61], [5.858, 5.425, 8.113], [9.113, 8.075, 7.916], [2.532, 3.784, 5.081], [5.085, 8.376, 8.853], [4.653, 2.836, 4.216], [3.045, 8.365, 0.072], [8.52, 4.3, 7.93], [1.966, 0.638, 0.148], [9.743, 7.08, 0.625], [5.086, 2.907, 1.191], [0.108, 4.277, 5.27], [0.453, 9.261, 10.573], [7.048, 2.342, 3.121], [2.115, 10.119, 8.718], [0.516, 5.267, 2.734], [0.848, 1.926, 8.844], [0.286, 9.974, 6.814], [6.697, 8.715, 0.137], [5.393, 2.562, 6.506], [2.869, 3.311, 7.489], [5.93, 4.841, 2.8], [2.818, 0.983, 4.858], [3.366, 5.746, 7.667], [7.808, 3.542, 5.322], [0.887, 10.847, 2.303], [6.886, 0.128, 9.54], [2.415, 2.936, 2.404], [8.855, 2.198, 9.138], [4.012, 5.375, 10.418], [4.309, 10.724, 9.864], [5.043, 8.837, 4.311], [9.197, 9.354, 2.372], [6.095, 3.31, 9.352], [1.922, 9.358, 4.563], [8.871, 9.399, 10.178], [6.793, 7.938, 6.959], [3.348, 8.51, 6.789], [0.163, 4.596, 7.746], [6.836, 4.871, 0.32], [7.441, 7.16, 2.187], [1.452, 6.061, 0.355], [1.055, 8.31, 2.198], [5.458, 0.412, 4.517], [3.461, 0.831, 7.454], [5.561, 10.263, 7.069], [1.771, 6.567, 5.472], [3.762, 2.38, 9.798]], "Ta": [[4.266, 3.754, 2.594], [4.029, 9.817, 8.092], [8.417, 8.258, 1.07], [8.672, 0.624, 10.063], [8.694, 7.713, 6.004], [1.399, 8.26, 6.135], [1.684, 9.554, 0.979], [6.536, 2.146, 4.905], [7.316, 3.58, 1.653], [2.416, 1.091, 9.216], [1.062, 3.805, 3.652], [9.33, 4.054, 6.258], [3.197, 6.471, 0.745], [7.385, 4.937, 9.434], [3.593, 2.267, 5.968], [9.703, 0.33, 6.321]]}}, "run_times": ["melt and quench on the learned potential PET-MAD-S 1.6, 5 runs (98 to 102 atoms): 3,656 to 4,637 s each on 4 vCPUs (Intel Xeon).", "r²SCAN+rVV10 relaxation in VASP, 6 runs (98 to 102 atoms): 381 to 978 s each on 16 vCPUs (AMD EPYC, Intel Xeon).", "r²SCAN response to a field in VASP, 4 runs (98 atoms): 1,253 to 2,201 s each on 16 vCPUs (AMD EPYC, Intel Xeon).", "r²SCAN+rVV10 force constants in VASP, 4 runs (98 atoms): 542 to 942 s each on 16 vCPUs (AMD EPYC, Intel Xeon).", "r²SCAN+rVV10 elastic constants in VASP, 6 runs (98 to 102 atoms): 823 to 1,348 s each on 16 vCPUs (AMD EPYC, Intel Xeon).", "HSE06 levels in VASP, 4 runs (98 atoms): 168 to 307 s each on 16 vCPUs (AMD EPYC, Intel Xeon).", "r²SCAN optical spectrum in VASP, 4 runs (98 atoms): 431 to 757 s each on 16 vCPUs (AMD EPYC, Intel Xeon).", "melt and quench on the learned potential PET-MAD-S 1.6 (with VASP's single points, to correct its pressure) (98 atoms): 11,894 s on 4 vCPUs (AMD EPYC)."]}